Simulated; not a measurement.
{"material": "amorphous B₀.₅Si₀.₅O₁.₅N₀.₁₇ on GaN", "family": "amorphous insulators on GaN and silicon carbide", "design": {"channel": "GaN", "host": "Si", "guest": "B", "share": 0.5, "nitrogen": 0.1}, "what": "one periodic stack of amorphous B₀.₅Si₀.₅O₁.₅N₀.₁₇ and GaN(0001), with two interfaces", "formula": "Ga120B25H18N129O83Si25", "method": "Quenched from the melt with the learned potential PET-MAD, and partly relaxed in r²SCAN with the channel's inner planes held. The barriers use this stack's line-up, HSE06 edges for the channel, and dielectric-dependent PBE0 edges for the vibrating glass. The channel is two mirrored halves, whose backs are capped with hydrogen and face each other across a gap.", "check_against_measurements": {"summary": "Barriers for holes were compared with 18 photoemission values from three groups, mostly of simple oxides on GaN. A change of insulator within one group's values was 0.63 eV off, against 1.03 eV for predicting no change, but among the metal oxides alone it was hardly better than predicting no change. Barriers for electrons failed the same check (1.6 eV off, no better than no change), and oxynitrides, the interface's own dipole and the other properties are unchecked.", "properties": {"barrier for holes": {"bar": "missed, with an error in a change of 0.63 eV, where 0.5 was allowed and predicting no change gives 1.03", "least_change_taken_as_resolved": "0.65 eV"}}, "failed": {"barrier for electrons": "an error in a change of 1.63 eV, against a bar of 0.50 and 1.60 for predicting no change"}}, "caveats": ["The hybrid's gaps of these glasses can miss those of real films by about 2 eV either way. Silica's is 9.9 eV against a measured 8.9 (Afanas'ev and Stesmans, 2000), and MgO's barriers on GaN are 2.3 eV for holes and 0.1 for electrons, against a measured 1.2 and 2.8 (Supardan and colleagues, 2019)."], "caution": "Some of these results are doubtful; see the notes after them.", "against_photoemission": "This very pair wasn't compared. In the check's SiO₂ on GaN, the barrier for holes is within 0.1 eV of the median of 2 series of measurements (whose values span 1.2 eV). Nitrogen moves the valence edge, and this design may miss by another amount.", "quench_ps": 13.8, "barriers_ev": {"electrons": null, "holes": null}, "r2scan_gap_at_one_k_point_ev": 0.09, "largest_force_left_ev_angstrom": 0.516, "structure_from_learned_potential": {"lattice_angstrom": [[9.567, 5.524, 0.0], [-9.567, 5.524, 0.0], [0.0, 0.0, 48.443]], "sites_fractional": [["Ga", 0.9993, 0.501, 0.5775], ["Ga", 0.1661, 0.8332, 0.5781], ["Ga", 0.9976, 0.9969, 0.572], ["Ga", 0.1722, 0.3209, 0.5825], ["Ga", 0.3203, 0.6511, 0.5809], ["Ga", 0.3345, 0.1621, 0.5752], ["Ga", 0.4992, 0.4982, 0.5779], ["Ga", 0.6616, 0.8262, 0.58], ["Ga", 0.4951, 0.9965, 0.5797], ["Ga", 0.6678, 0.3323, 0.5799], ["Ga", 0.8304, 0.6629, 0.578], ["Ga", 0.8373, 0.1664, 0.5811], ["N", 0.1649, 0.6659, 0.5654], ["N", 0.3315, 0.9952, 0.5645], ["N", 0.167, 0.1611, 0.5641], ["N", 0.3276, 0.49, 0.5663], ["N", 0.4914, 0.8248, 0.5686], ["N", 0.5013, 0.3314, 0.5658], ["N", 0.6665, 0.6652, 0.5655], ["N", 0.8292, 0.9967, 0.5663], ["N", 0.6681, 0.1631, 0.5677], ["N", 0.8323, 0.4962, 0.5654], ["N", 0.9975, 0.8305, 0.5647], ["N", 0.007, 0.3339, 0.5682], ["Ga", 0.1671, 0.6665, 0.5253], ["Ga", 0.3331, 0.9987, 0.5246], ["Ga", 0.1678, 0.1681, 0.524], ["Ga", 0.3318, 0.4985, 0.526], ["Ga", 0.498, 0.8316, 0.5266], ["Ga", 0.5014, 0.3342, 0.5252], ["Ga", 0.6669, 0.6669, 0.5253], ["Ga", 0.8309, 0.9998, 0.5251], ["Ga", 0.6671, 0.1665, 0.5264], ["Ga", 0.8332, 0.4992, 0.5252], ["Ga", 0.9999, 0.8317, 0.5243], ["Ga", 0.0017, 0.3334, 0.5266], ["N", 0.0, 0.5, 0.5124], ["N", 0.1667, 0.8333, 0.5124], ["N", 0.0, 0.0, 0.5124], ["N", 0.1667, 0.3333, 0.5124], ["N", 0.3333, 0.6667, 0.5124], ["N", 0.3333, 0.1667, 0.5124], ["N", 0.5, 0.5, 0.5124], ["N", 0.6667, 0.8333, 0.5124], ["N", 0.5, 0.0, 0.5124], ["N", 0.6667, 0.3333, 0.5124], ["N", 0.8333, 0.6667, 0.5124], ["N", 0.8333, 0.1667, 0.5124], ["Ga", 0.0, 0.5, 0.472], ["Ga", 0.1667, 0.8333, 0.472], ["Ga", 0.0, 0.0, 0.472], ["Ga", 0.1667, 0.3333, 0.472], ["Ga", 0.3333, 0.6667, 0.472], ["Ga", 0.3333, 0.1667, 0.472], ["Ga", 0.5, 0.5, 0.472], ["Ga", 0.6667, 0.8333, 0.472], ["Ga", 0.5, 0.0, 0.472], ["Ga", 0.6667, 0.3333, 0.472], ["Ga", 0.8333, 0.6667, 0.472], ["Ga", 0.8333, 0.1667, 0.472], ["N", 0.1667, 0.6667, 0.4587], ["N", 0.3333, 1.0, 0.4587], ["N", 0.1667, 0.1667, 0.4587], ["N", 0.3333, 0.5, 0.4587], ["N", 0.5, 0.8333, 0.4587], ["N", 0.5, 0.3333, 0.4587], ["N", 0.6667, 0.6667, 0.4587], ["N", 0.8333, 1.0, 0.4587], ["N", 0.6667, 0.1667, 0.4587], ["N", 0.8333, 0.5, 0.4587], ["N", 0.0, 0.8333, 0.4587], ["N", 1.0, 0.3333, 0.4587], ["Ga", 0.1667, 0.6667, 0.4183], ["Ga", 0.3333, 1.0, 0.4183], ["Ga", 0.1667, 0.1667, 0.4183], ["Ga", 0.3333, 0.5, 0.4183], ["Ga", 0.5, 0.8333, 0.4183], ["Ga", 0.5, 0.3333, 0.4183], ["Ga", 0.6667, 0.6667, 0.4183], ["Ga", 0.8333, 1.0, 0.4183], ["Ga", 0.6667, 0.1667, 0.4183], ["Ga", 0.8333, 0.5, 0.4183], ["Ga", 0.0, 0.8333, 0.4183], ["Ga", 1.0, 0.3333, 0.4183], ["N", 0.0, 0.5, 0.4051], ["N", 0.1667, 0.8333, 0.4051], ["N", 0.0, 0.0, 0.4051], ["N", 0.1667, 0.3333, 0.4051], ["N", 0.3333, 0.6667, 0.4051], ["N", 0.3333, 0.1667, 0.4051], ["N", 0.5, 0.5, 0.4051], ["N", 0.6667, 0.8333, 0.4051], ["N", 0.5, 0.0, 0.4051], ["N", 0.6667, 0.3333, 0.4051], ["N", 0.8333, 0.6667, 0.4051], ["N", 0.8333, 0.1667, 0.4051], ["Ga", 0.0, 0.5, 0.3647], ["Ga", 0.1667, 0.8333, 0.3647], ["Ga", 0.0, 0.0, 0.3647], ["Ga", 0.1667, 0.3333, 0.3647], ["Ga", 0.3333, 0.6667, 0.3647], ["Ga", 0.3333, 0.1667, 0.3647], ["Ga", 0.5, 0.5, 0.3647], ["Ga", 0.6667, 0.8333, 0.3647], ["Ga", 0.5, 0.0, 0.3647], ["Ga", 0.6667, 0.3333, 0.3647], ["Ga", 0.8333, 0.6667, 0.3647], ["Ga", 0.8333, 0.1667, 0.3647], ["N", 0.1667, 0.6667, 0.3515], ["N", 0.3333, 1.0, 0.3515], ["N", 0.1667, 0.1667, 0.3515], ["N", 0.3333, 0.5, 0.3515], ["N", 0.5, 0.8333, 0.3515], ["N", 0.5, 0.3333, 0.3515], ["N", 0.6667, 0.6667, 0.3515], ["N", 0.8333, 1.0, 0.3515], ["N", 0.6667, 0.1667, 0.3515], ["N", 0.8333, 0.5, 0.3515], ["N", 0.0, 0.8333, 0.3515], ["N", 1.0, 0.3333, 0.3515], ["H", 0.3333, 1.0, 0.3305], ["H", 0.1667, 0.1667, 0.3305], ["H", 0.3333, 0.5, 0.3305], ["H", 0.5, 0.8333, 0.3305], ["H", 0.6667, 0.6667, 0.3305], ["H", 0.6667, 0.1667, 0.3305], ["H", 0.8333, 0.5, 0.3305], ["H", 0.0, 0.8333, 0.3305], ["H", 1.0, 0.3333, 0.3305], ["Ga", 0.9987, 0.5019, 0.9993], ["Ga", 0.1686, 0.8335, 0.0018], ["Ga", 0.0005, 0.0033, 0.0024], ["Ga", 0.1659, 0.3391, 0.0015], ["Ga", 0.337, 0.666, 0.0013], ["Ga", 0.3303, 0.1676, 0.0016], ["Ga", 0.5014, 0.5011, 0.0081], ["Ga", 0.6608, 0.8331, 0.0001], ["Ga", 0.4886, 0.9994, 0.9997], ["Ga", 0.666, 0.3358, 0.9997], ["Ga", 0.8394, 0.6717, 0.0018], ["Ga", 0.8288, 0.1664, 0.007], ["N", 0.169, 0.6658, 0.0121], ["N", 0.3274, 0.0008, 0.0156], ["N", 0.165, 0.1725, 0.0132], ["N", 0.3353, 0.5014, 0.0154], ["N", 0.4973, 0.8368, 0.0132], ["N", 0.4994, 0.3331, 0.0137], ["N", 0.6705, 0.6701, 0.0126], ["N", 0.8292, 0.9984, 0.0129], ["N", 0.66, 0.1647, 0.0124], ["N", 0.8322, 0.5017, 0.0131], ["N", 0.0029, 0.8356, 0.0148], ["N", 0.9956, 0.3348, 0.0133], ["Ga", 0.1671, 0.6669, 0.0537], ["Ga", 0.3326, 0.9996, 0.0549], ["Ga", 0.1671, 0.1676, 0.0541], ["Ga", 0.3323, 0.5004, 0.0556], ["Ga", 0.4994, 0.8342, 0.0538], ["Ga", 0.4998, 0.3313, 0.0548], ["Ga", 0.669, 0.6688, 0.0548], ["Ga", 0.8328, 0.9986, 0.0547], ["Ga", 0.6637, 0.1659, 0.0543], ["Ga", 0.8333, 0.5, 0.0538], ["Ga", 0.0012, 0.8336, 0.0548], ["Ga", 0.0007, 0.3351, 0.0546], ["N", 0.0, 0.5, 0.0668], ["N", 0.1667, 0.8333, 0.0668], ["N", 0.0, 0.0, 0.0668], ["N", 0.1667, 0.3333, 0.0668], ["N", 0.3333, 0.6667, 0.0668], ["N", 0.3333, 0.1667, 0.0668], ["N", 0.5, 0.5, 0.0668], ["N", 0.6667, 0.8333, 0.0668], ["N", 0.5, 0.0, 0.0668], ["N", 0.6667, 0.3333, 0.0668], ["N", 0.8333, 0.6667, 0.0668], ["N", 0.8333, 0.1667, 0.0668], ["Ga", 0.0, 0.5, 0.1072], ["Ga", 0.1667, 0.8333, 0.1072], ["Ga", 0.0, 0.0, 0.1072], ["Ga", 0.1667, 0.3333, 0.1072], ["Ga", 0.3333, 0.6667, 0.1072], ["Ga", 0.3333, 0.1667, 0.1072], ["Ga", 0.5, 0.5, 0.1072], ["Ga", 0.6667, 0.8333, 0.1072], ["Ga", 0.5, 0.0, 0.1072], ["Ga", 0.6667, 0.3333, 0.1072], ["Ga", 0.8333, 0.6667, 0.1072], ["Ga", 0.8333, 0.1667, 0.1072], ["N", 0.1667, 0.6667, 0.1204], ["N", 0.3333, 1.0, 0.1204], ["N", 0.1667, 0.1667, 0.1204], ["N", 0.3333, 0.5, 0.1204], ["N", 0.5, 0.8333, 0.1204], ["N", 0.5, 0.3333, 0.1204], ["N", 0.6667, 0.6667, 0.1204], ["N", 0.8333, 1.0, 0.1204], ["N", 0.6667, 0.1667, 0.1204], ["N", 0.8333, 0.5, 0.1204], ["N", 0.0, 0.8333, 0.1204], ["N", 1.0, 0.3333, 0.1204], ["Ga", 0.1667, 0.6667, 0.1608], ["Ga", 0.3333, 1.0, 0.1608], ["Ga", 0.1667, 0.1667, 0.1608], ["Ga", 0.3333, 0.5, 0.1608], ["Ga", 0.5, 0.8333, 0.1608], ["Ga", 0.5, 0.3333, 0.1608], ["Ga", 0.6667, 0.6667, 0.1608], ["Ga", 0.8333, 1.0, 0.1608], ["Ga", 0.6667, 0.1667, 0.1608], ["Ga", 0.8333, 0.5, 0.1608], ["Ga", 0.0, 0.8333, 0.1608], ["Ga", 1.0, 0.3333, 0.1608], ["N", 0.0, 0.5, 0.1741], ["N", 0.1667, 0.8333, 0.1741], ["N", 0.0, 0.0, 0.1741], ["N", 0.1667, 0.3333, 0.1741], ["N", 0.3333, 0.6667, 0.1741], ["N", 0.3333, 0.1667, 0.1741], ["N", 0.5, 0.5, 0.1741], ["N", 0.6667, 0.8333, 0.1741], ["N", 0.5, 0.0, 0.1741], ["N", 0.6667, 0.3333, 0.1741], ["N", 0.8333, 0.6667, 0.1741], ["N", 0.8333, 0.1667, 0.1741], ["Ga", 0.0, 0.5, 0.2145], ["Ga", 0.1667, 0.8333, 0.2145], ["Ga", 0.0, 0.0, 0.2145], ["Ga", 0.1667, 0.3333, 0.2145], ["Ga", 0.3333, 0.6667, 0.2145], ["Ga", 0.3333, 0.1667, 0.2145], ["Ga", 0.5, 0.5, 0.2145], ["Ga", 0.6667, 0.8333, 0.2145], ["Ga", 0.5, 0.0, 0.2145], ["Ga", 0.6667, 0.3333, 0.2145], ["Ga", 0.8333, 0.6667, 0.2145], ["Ga", 0.8333, 0.1667, 0.2145], ["N", 0.1667, 0.6667, 0.2277], ["N", 0.3333, 1.0, 0.2277], ["N", 0.1667, 0.1667, 0.2277], ["N", 0.3333, 0.5, 0.2277], ["N", 0.5, 0.8333, 0.2277], ["N", 0.5, 0.3333, 0.2277], ["N", 0.6667, 0.6667, 0.2277], ["N", 0.8333, 1.0, 0.2277], ["N", 0.6667, 0.1667, 0.2277], ["N", 0.8333, 0.5, 0.2277], ["N", 0.0, 0.8333, 0.2277], ["N", 1.0, 0.3333, 0.2277], ["H", 0.3333, 1.0, 0.2487], ["H", 0.1667, 0.1667, 0.2487], ["H", 0.3333, 0.5, 0.2487], ["H", 0.5, 0.8333, 0.2487], ["H", 0.6667, 0.6667, 0.2487], ["H", 0.6667, 0.1667, 0.2487], ["H", 0.8333, 0.5, 0.2487], ["H", 0.0, 0.8333, 0.2487], ["H", 1.0, 0.3333, 0.2487], ["O", 0.2001, 0.6606, 0.7751], ["N", 0.701, 0.4042, 0.8202], ["O", 0.1381, 0.8234, 0.6156], ["O", 0.4076, 0.9668, 0.965], ["O", 0.2487, 0.5821, 0.6164], ["Si", 0.7315, 0.1783, 0.9018], ["O", 0.9385, 0.128, 0.8711], ["O", 0.3997, 0.2731, 0.845], ["O", 0.9816, 0.7682, 0.839], ["O", 0.7298, 0.5908, 0.7781], ["O", 0.5846, 0.672, 0.6539], ["Si", 0.2277, 0.0601, 0.6879], ["Si", 0.7102, 0.7145, 0.7629], ["O", 0.654, 0.3251, 0.963], ["O", 0.8694, 0.9848, 0.7081], ["Si", 0.4376, 0.9844, 0.719], ["O", 0.9725, 0.1381, 0.6644], ["B", 0.8803, 0.9733, 0.7358], ["O", 0.7677, 0.7641, 0.8355], ["Si", 0.6344, 0.4295, 0.7894], ["N", 0.1606, 0.8804, 0.957], ["N", 0.1013, 0.4935, 0.8161], ["O", 0.0747, 0.3981, 0.6444], ["O", 0.2201, 0.1095, 0.6567], ["Si", 0.9354, 0.602, 0.9428], ["Si", 0.4512, 0.2756, 0.8755], ["O", 0.2064, 0.9457, 0.9082], ["B", 0.0061, 0.477, 0.7212], ["O", 0.0958, 0.9607, 0.7873], ["O", 0.1765, 0.4025, 0.9664], ["O", 0.4782, 0.4013, 0.7969], ["O", 0.9269, 0.0929, 0.7512], ["B", 0.5046, 0.7368, 0.949], ["B", 0.1372, 0.6399, 0.8023], ["O", 0.6669, 0.0277, 0.9175], ["O", 0.3364, 0.153, 0.6151], ["O", 0.6207, 0.3868, 0.8727], ["O", 0.2329, 0.7549, 0.8208], ["O", 0.3389, 0.9728, 0.7868], ["O", 0.4395, 0.3816, 0.7308], ["Si", 0.0205, 0.2652, 0.75], ["B", 0.4346, 0.113, 0.6279], ["N", 0.8158, 0.5261, 0.8362], ["O", 0.2887, 0.1302, 0.7536], ["O", 0.0007, 0.6349, 0.8018], ["O", 0.2129, 0.208, 0.8099], ["O", 0.6731, 0.8471, 0.6172], ["O", 0.0929, 0.9053, 0.6913], ["O", 0.8989, 0.2694, 0.9078], ["Si", 0.6761, 0.82, 0.8193], ["O", 0.8798, 0.1752, 0.6177], ["B", 0.6196, 0.9508, 0.6808], ["B", 0.5986, 0.2286, 0.745], ["O", 0.2173, 0.1761, 0.7064], ["N", 0.1552, 0.2283, 0.6199], ["O", 0.9836, 0.2414, 0.8228], ["B", 0.7006, 0.3583, 0.9369], ["N", 0.9855, 0.9894, 0.8333], ["O", 0.5199, 0.7187, 0.8291], ["B", 0.938, 0.644, 0.8245], ["O", 0.0149, 0.547, 0.6197], ["Si", 0.9099, 0.0916, 0.8379], ["Si", 0.1875, 0.4901, 0.8446], ["Si", 0.6162, 0.3481, 0.6472], ["O", 0.56, 0.8788, 0.8731], ["O", 0.6773, 0.7981, 0.7865], ["Si", 0.14, 0.0415, 0.8167], ["Si", 0.7414, 0.4248, 0.7038], ["B", 0.0193, 0.8665, 0.9607], ["O", 0.0457, 0.7066, 0.9197], ["O", 0.4145, 0.1218, 0.8858], ["O", 0.5791, 0.6232, 0.7421], ["O", 0.9955, 0.5295, 0.9625], ["O", 0.9019, 0.5016, 0.7133], ["B", 0.9979, 0.8259, 0.6716], ["B", 0.2873, 0.3523, 0.9111], ["Si", 0.9998, 0.6899, 0.6276], ["B", 0.4031, 0.6161, 0.84], ["O", 0.7889, 0.4969, 0.9294], ["O", 0.6623, 0.2587, 0.9172], ["B", 0.6914, 0.4295, 0.8489], ["O", 0.732, 0.3899, 0.6715], ["O", 0.488, 0.7548, 0.9223], ["Si", 0.3212, 0.9208, 0.8187], ["B", 0.9105, 0.8389, 0.8366], ["O", 0.9107, 0.7196, 0.9625], ["B", 0.5419, 0.5486, 0.6393], ["O", 0.5463, 0.4438, 0.6536], ["O", 0.3263, 0.1349, 0.9645], ["O", 0.3962, 0.9168, 0.9062], ["O", 0.8548, 0.6649, 0.6153], ["O", 0.5582, 0.9895, 0.6972], ["Si", 0.2084, 0.7265, 0.7454], ["B", 0.3098, 0.0069, 0.9607], ["Si", 0.2832, 0.251, 0.7355], ["O", 0.6205, 0.3107, 0.7678], ["Si", 0.018, 0.2335, 0.6364], ["O", 0.4648, 0.0234, 0.6163], ["O", 0.5154, 0.0855, 0.7452], ["O", 0.9988, 0.712, 0.6609], ["O", 0.1331, 0.5937, 0.7248], ["B", 0.1213, 0.5125, 0.6276], ["O", 0.4953, 0.1831, 0.6517], ["O", 0.9895, 0.3258, 0.7777], ["N", 0.6955, 0.916, 0.6655], ["O", 0.3617, 0.8269, 0.7305], ["O", 0.6597, 0.2787, 0.7203], ["O", 0.2424, 0.9986, 0.8331], ["Si", 0.0213, 0.2685, 0.8891], ["B", 0.234, 0.1686, 0.6311], ["Si", 0.8707, 0.9819, 0.6751], ["O", 0.6863, 0.1484, 0.8692], ["O", 0.4757, 0.9869, 0.8335], ["O", 0.9035, 0.8647, 0.6628], ["O", 0.1546, 0.8418, 0.7469], ["N", 0.3275, 0.4663, 0.8343], ["O", 0.6769, 0.3578, 0.617], ["O", 0.377, 0.6313, 0.9633], ["B", 0.342, 0.9981, 0.8987], ["O", 0.1459, 0.2725, 0.9079], ["B", 0.2895, 0.4911, 0.9521], ["O", 0.841, 0.8437, 0.7469], ["Si", 0.356, 0.3431, 0.8203], ["O", 0.9871, 0.9645, 0.9652], ["Si", 0.2197, 0.9754, 0.7674], ["B", 0.6449, 0.8016, 0.6428], ["Si", 0.6097, 0.0036, 0.8501], ["Si", 0.5298, 0.8939, 0.9046], ["O", 0.4917, 0.5333, 0.6139], ["O", 0.3153, 0.6401, 0.8567], ["B", 0.5606, 0.5069, 0.7278], ["O", 0.3845, 0.3336, 0.8979], ["O", 0.3542, 0.0388, 0.7001], ["O", 0.1832, 0.3029, 0.749], ["O", 0.9834, 0.3431, 0.7255], ["B", 0.1438, 0.8385, 0.9265], ["O", 0.3436, 0.4623, 0.93], ["O", 0.6226, 0.8062, 0.9634], ["N", 0.7328, 0.9894, 0.8308], ["O", 0.0924, 0.4076, 0.8709], ["B", 0.0237, 0.3555, 0.8049], ["O", 0.6721, 0.5185, 0.7132]]}, "structure_after_r2scan": {"lattice_angstrom": [[9.567, 5.524, 0.0], [-9.567, 5.524, 0.0], [0.0, 0.0, 48.443]], "sites_fractional": [["Ga", 0.0009, 0.5037, 0.5779], ["Ga", 0.1675, 0.8347, 0.5778], ["Ga", 0.9986, 0.9978, 0.5731], ["Ga", 0.172, 0.3222, 0.5824], ["Ga", 0.3225, 0.6524, 0.5807], ["Ga", 0.3345, 0.1635, 0.5754], ["Ga", 0.5003, 0.5001, 0.5777], ["Ga", 0.6628, 0.8268, 0.5805], ["Ga", 0.4971, 0.9996, 0.5798], ["Ga", 0.6693, 0.3351, 0.5796], ["Ga", 0.8326, 0.6648, 0.5779], ["Ga", 0.8393, 0.1682, 0.581], ["N", 0.1666, 0.6676, 0.5652], ["N", 0.3332, 0.9976, 0.5644], ["N", 0.1676, 0.1621, 0.5641], ["N", 0.3283, 0.4913, 0.5658], ["N", 0.493, 0.8271, 0.5687], ["N", 0.5016, 0.333, 0.5656], ["N", 0.6688, 0.6674, 0.5652], ["N", 0.8305, 0.9982, 0.5663], ["N", 0.67, 0.1657, 0.5676], ["N", 0.8345, 0.4984, 0.5652], ["N", 0.9994, 0.8326, 0.5644], ["N", 0.0082, 0.3368, 0.5679], ["Ga", 0.167, 0.6666, 0.5253], ["Ga", 0.3333, 0.9991, 0.5247], ["Ga", 0.1676, 0.168, 0.5242], ["Ga", 0.3317, 0.4985, 0.5259], ["Ga", 0.4983, 0.8321, 0.5268], ["Ga", 0.5012, 0.3345, 0.5252], ["Ga", 0.6673, 0.6675, 0.5253], ["Ga", 0.8314, 0.9999, 0.5254], ["Ga", 0.6675, 0.1668, 0.5265], ["Ga", 0.8336, 0.4996, 0.5252], ["Ga", 0.0, 0.8323, 0.5244], ["Ga", 0.002, 0.334, 0.5266], ["N", 0.0, 0.5, 0.5124], ["N", 0.1667, 0.8333, 0.5124], ["N", 0.0, 0.0, 0.5124], ["N", 0.1667, 0.3333, 0.5124], ["N", 0.3333, 0.6667, 0.5124], ["N", 0.3333, 0.1667, 0.5124], ["N", 0.5, 0.5, 0.5124], ["N", 0.6667, 0.8333, 0.5124], ["N", 0.5, 0.0, 0.5124], ["N", 0.6667, 0.3333, 0.5124], ["N", 0.8333, 0.6667, 0.5124], ["N", 0.8333, 0.1667, 0.5124], ["Ga", 0.0, 0.5, 0.472], ["Ga", 0.1667, 0.8333, 0.472], ["Ga", 0.0, 0.0, 0.472], ["Ga", 0.1667, 0.3333, 0.472], ["Ga", 0.3333, 0.6667, 0.472], ["Ga", 0.3333, 0.1667, 0.472], ["Ga", 0.5, 0.5, 0.472], ["Ga", 0.6667, 0.8333, 0.472], ["Ga", 0.5, 0.0, 0.472], ["Ga", 0.6667, 0.3333, 0.472], ["Ga", 0.8333, 0.6667, 0.472], ["Ga", 0.8333, 0.1667, 0.472], ["N", 0.1667, 0.6667, 0.4587], ["N", 0.3333, 1.0, 0.4587], ["N", 0.1667, 0.1667, 0.4587], ["N", 0.3333, 0.5, 0.4587], ["N", 0.5, 0.8333, 0.4587], ["N", 0.5, 0.3333, 0.4587], ["N", 0.6667, 0.6667, 0.4587], ["N", 0.8333, 1.0, 0.4587], ["N", 0.6667, 0.1667, 0.4587], ["N", 0.8333, 0.5, 0.4587], ["N", 0.0, 0.8333, 0.4587], ["N", 1.0, 0.3333, 0.4587], ["Ga", 0.1667, 0.6667, 0.4183], ["Ga", 0.3333, 1.0, 0.4183], ["Ga", 0.1667, 0.1667, 0.4183], ["Ga", 0.3333, 0.5, 0.4183], ["Ga", 0.5, 0.8333, 0.4183], ["Ga", 0.5, 0.3333, 0.4183], ["Ga", 0.6667, 0.6667, 0.4183], ["Ga", 0.8333, 1.0, 0.4183], ["Ga", 0.6667, 0.1667, 0.4183], ["Ga", 0.8333, 0.5, 0.4183], ["Ga", 0.0, 0.8333, 0.4183], ["Ga", 1.0, 0.3333, 0.4183], ["N", 0.0, 0.5, 0.4051], ["N", 0.1667, 0.8333, 0.4051], ["N", 0.0, 0.0, 0.4051], ["N", 0.1667, 0.3333, 0.4051], ["N", 0.3333, 0.6667, 0.4051], ["N", 0.3333, 0.1667, 0.4051], ["N", 0.5, 0.5, 0.4051], ["N", 0.6667, 0.8333, 0.4051], ["N", 0.5, 0.0, 0.4051], ["N", 0.6667, 0.3333, 0.4051], ["N", 0.8333, 0.6667, 0.4051], ["N", 0.8333, 0.1667, 0.4051], ["Ga", 0.0, 0.5, 0.3647], ["Ga", 0.1667, 0.8333, 0.3647], ["Ga", 0.0, 0.0, 0.3647], ["Ga", 0.1667, 0.3333, 0.3647], ["Ga", 0.3333, 0.6667, 0.3647], ["Ga", 0.3333, 0.1667, 0.3647], ["Ga", 0.5, 0.5, 0.3647], ["Ga", 0.6667, 0.8333, 0.3647], ["Ga", 0.5, 0.0, 0.3647], ["Ga", 0.6667, 0.3333, 0.3647], ["Ga", 0.8333, 0.6667, 0.3647], ["Ga", 0.8333, 0.1667, 0.3647], ["N", 0.1667, 0.6667, 0.3515], ["N", 0.3333, 1.0, 0.3515], ["N", 0.1667, 0.1667, 0.3515], ["N", 0.3333, 0.5, 0.3515], ["N", 0.5, 0.8333, 0.3515], ["N", 0.5, 0.3333, 0.3515], ["N", 0.6667, 0.6667, 0.3515], ["N", 0.8333, 1.0, 0.3515], ["N", 0.6667, 0.1667, 0.3515], ["N", 0.8333, 0.5, 0.3515], ["N", 0.0, 0.8333, 0.3515], ["N", 1.0, 0.3333, 0.3515], ["H", 0.3333, 1.0, 0.3305], ["H", 0.1667, 0.1667, 0.3305], ["H", 0.3333, 0.5, 0.3305], ["H", 0.5, 0.8333, 0.3305], ["H", 0.6667, 0.6667, 0.3305], ["H", 0.6667, 0.1667, 0.3305], ["H", 0.8333, 0.5, 0.3305], ["H", 0.0, 0.8333, 0.3305], ["H", 1.0, 0.3333, 0.3305], ["Ga", 0.9991, 0.4983, 0.9993], ["Ga", 0.1699, 0.8337, 0.0011], ["Ga", 0.9961, 0.0032, 0.0016], ["Ga", 0.1638, 0.3374, 0.0008], ["Ga", 0.3374, 0.6665, 0.001], ["Ga", 0.3302, 0.168, 0.0013], ["Ga", 0.503, 0.5015, 0.0085], ["Ga", 0.6647, 0.8367, 0.9993], ["Ga", 0.4941, 0.0031, 0.9996], ["Ga", 0.6662, 0.3336, 0.9984], ["Ga", 0.8402, 0.6694, 0.0007], ["Ga", 0.8308, 0.168, 0.991], ["N", 0.1702, 0.667, 0.0122], ["N", 0.3279, 0.0005, 0.0152], ["N", 0.1648, 0.171, 0.0131], ["N", 0.3365, 0.502, 0.0149], ["N", 0.498, 0.8365, 0.013], ["N", 0.4996, 0.3332, 0.0136], ["N", 0.672, 0.6695, 0.0124], ["N", 0.8289, 0.9981, 0.0127], ["N", 0.6611, 0.1676, 0.0119], ["N", 0.8337, 0.5014, 0.0129], ["N", 0.0034, 0.8348, 0.0142], ["N", 0.9996, 0.3366, 0.013], ["Ga", 0.1664, 0.6664, 0.0533], ["Ga", 0.3332, 0.9996, 0.0543], ["Ga", 0.1661, 0.1673, 0.0536], ["Ga", 0.3313, 0.4997, 0.055], ["Ga", 0.5001, 0.8349, 0.0534], ["Ga", 0.5006, 0.3307, 0.0544], ["Ga", 0.6704, 0.6703, 0.0542], ["Ga", 0.8325, 0.0016, 0.0526], ["Ga", 0.6671, 0.1665, 0.052], ["Ga", 0.8335, 0.4995, 0.0533], ["Ga", 0.0012, 0.8343, 0.054], ["Ga", 0.9978, 0.3325, 0.0526], ["N", 0.0, 0.5, 0.0668], ["N", 0.1667, 0.8333, 0.0668], ["N", 0.0, 0.0, 0.0668], ["N", 0.1667, 0.3333, 0.0668], ["N", 0.3333, 0.6667, 0.0668], ["N", 0.3333, 0.1667, 0.0668], ["N", 0.5, 0.5, 0.0668], ["N", 0.6667, 0.8333, 0.0668], ["N", 0.5, 0.0, 0.0668], ["N", 0.6667, 0.3333, 0.0668], ["N", 0.8333, 0.6667, 0.0668], ["N", 0.8333, 0.1667, 0.0668], ["Ga", 0.0, 0.5, 0.1072], ["Ga", 0.1667, 0.8333, 0.1072], ["Ga", 0.0, 0.0, 0.1072], ["Ga", 0.1667, 0.3333, 0.1072], ["Ga", 0.3333, 0.6667, 0.1072], ["Ga", 0.3333, 0.1667, 0.1072], ["Ga", 0.5, 0.5, 0.1072], ["Ga", 0.6667, 0.8333, 0.1072], ["Ga", 0.5, 0.0, 0.1072], ["Ga", 0.6667, 0.3333, 0.1072], ["Ga", 0.8333, 0.6667, 0.1072], ["Ga", 0.8333, 0.1667, 0.1072], ["N", 0.1667, 0.6667, 0.1204], ["N", 0.3333, 1.0, 0.1204], ["N", 0.1667, 0.1667, 0.1204], ["N", 0.3333, 0.5, 0.1204], ["N", 0.5, 0.8333, 0.1204], ["N", 0.5, 0.3333, 0.1204], ["N", 0.6667, 0.6667, 0.1204], ["N", 0.8333, 1.0, 0.1204], ["N", 0.6667, 0.1667, 0.1204], ["N", 0.8333, 0.5, 0.1204], ["N", 0.0, 0.8333, 0.1204], ["N", 1.0, 0.3333, 0.1204], ["Ga", 0.1667, 0.6667, 0.1608], ["Ga", 0.3333, 1.0, 0.1608], ["Ga", 0.1667, 0.1667, 0.1608], ["Ga", 0.3333, 0.5, 0.1608], ["Ga", 0.5, 0.8333, 0.1608], ["Ga", 0.5, 0.3333, 0.1608], ["Ga", 0.6667, 0.6667, 0.1608], ["Ga", 0.8333, 1.0, 0.1608], ["Ga", 0.6667, 0.1667, 0.1608], ["Ga", 0.8333, 0.5, 0.1608], ["Ga", 0.0, 0.8333, 0.1608], ["Ga", 1.0, 0.3333, 0.1608], ["N", 0.0, 0.5, 0.1741], ["N", 0.1667, 0.8333, 0.1741], ["N", 0.0, 0.0, 0.1741], ["N", 0.1667, 0.3333, 0.1741], ["N", 0.3333, 0.6667, 0.1741], ["N", 0.3333, 0.1667, 0.1741], ["N", 0.5, 0.5, 0.1741], ["N", 0.6667, 0.8333, 0.1741], ["N", 0.5, 0.0, 0.1741], ["N", 0.6667, 0.3333, 0.1741], ["N", 0.8333, 0.6667, 0.1741], ["N", 0.8333, 0.1667, 0.1741], ["Ga", 0.0, 0.5, 0.2145], ["Ga", 0.1667, 0.8333, 0.2145], ["Ga", 0.0, 0.0, 0.2145], ["Ga", 0.1667, 0.3333, 0.2145], ["Ga", 0.3333, 0.6667, 0.2145], ["Ga", 0.3333, 0.1667, 0.2145], ["Ga", 0.5, 0.5, 0.2145], ["Ga", 0.6667, 0.8333, 0.2145], ["Ga", 0.5, 0.0, 0.2145], ["Ga", 0.6667, 0.3333, 0.2145], ["Ga", 0.8333, 0.6667, 0.2145], ["Ga", 0.8333, 0.1667, 0.2145], ["N", 0.1667, 0.6667, 0.2277], ["N", 0.3333, 1.0, 0.2277], ["N", 0.1667, 0.1667, 0.2277], ["N", 0.3333, 0.5, 0.2277], ["N", 0.5, 0.8333, 0.2277], ["N", 0.5, 0.3333, 0.2277], ["N", 0.6667, 0.6667, 0.2277], ["N", 0.8333, 1.0, 0.2277], ["N", 0.6667, 0.1667, 0.2277], ["N", 0.8333, 0.5, 0.2277], ["N", 0.0, 0.8333, 0.2277], ["N", 1.0, 0.3333, 0.2277], ["H", 0.3333, 1.0, 0.2487], ["H", 0.1667, 0.1667, 0.2487], ["H", 0.3333, 0.5, 0.2487], ["H", 0.5, 0.8333, 0.2487], ["H", 0.6667, 0.6667, 0.2487], ["H", 0.6667, 0.1667, 0.2487], ["H", 0.8333, 0.5, 0.2487], ["H", 0.0, 0.8333, 0.2487], ["H", 1.0, 0.3333, 0.2487], ["O", 0.2149, 0.6862, 0.7749], ["N", 0.7065, 0.4119, 0.8169], ["O", 0.1428, 0.8285, 0.615], ["O", 0.4158, 0.9728, 0.9645], ["O", 0.2488, 0.5843, 0.6157], ["Si", 0.7405, 0.1862, 0.9046], ["O", 0.9404, 0.1464, 0.8685], ["O", 0.4101, 0.2972, 0.844], ["O", 0.9833, 0.7934, 0.8333], ["O", 0.7269, 0.609, 0.777], ["O", 0.5844, 0.6844, 0.6533], ["Si", 0.2305, 0.0704, 0.6885], ["Si", 0.7077, 0.7343, 0.7632], ["O", 0.666, 0.3842, 0.9628], ["O", 0.8696, 0.9971, 0.7086], ["Si", 0.4429, 0.9984, 0.7184], ["O", 0.9762, 0.1443, 0.6643], ["B", 0.8822, 0.9934, 0.7369], ["O", 0.765, 0.7841, 0.8331], ["Si", 0.6325, 0.4471, 0.7889], ["N", 0.1687, 0.8853, 0.9577], ["N", 0.1056, 0.5166, 0.8155], ["O", 0.0773, 0.4043, 0.6444], ["O", 0.2229, 0.1148, 0.6566], ["Si", 0.9511, 0.6075, 0.9419], ["Si", 0.4645, 0.2977, 0.8743], ["O", 0.2197, 0.9571, 0.9096], ["B", 0.0077, 0.5, 0.7212], ["O", 0.1131, 0.9926, 0.7854], ["O", 0.1917, 0.3848, 0.9644], ["O", 0.4784, 0.426, 0.7963], ["O", 0.9305, 0.118, 0.7503], ["B", 0.4977, 0.7363, 0.9489], ["B", 0.142, 0.6629, 0.8016], ["O", 0.6824, 0.0326, 0.9186], ["O", 0.3382, 0.1593, 0.615], ["O", 0.6348, 0.3962, 0.8701], ["O", 0.2334, 0.7801, 0.8199], ["O", 0.3587, 0.0081, 0.7885], ["O", 0.4421, 0.4095, 0.7271], ["Si", 0.0268, 0.2903, 0.7492], ["B", 0.4394, 0.1236, 0.6279], ["N", 0.8169, 0.5517, 0.8331], ["O", 0.311, 0.164, 0.7529], ["O", 0.0061, 0.6547, 0.7983], ["O", 0.2166, 0.2332, 0.8099], ["O", 0.6824, 0.8625, 0.6172], ["O", 0.0938, 0.9169, 0.6916], ["O", 0.9091, 0.278, 0.9086], ["Si", 0.6699, 0.84, 0.8186], ["O", 0.8859, 0.1852, 0.6172], ["B", 0.6265, 0.9659, 0.6809], ["B", 0.5941, 0.249, 0.7433], ["O", 0.2238, 0.1903, 0.7058], ["N", 0.157, 0.2333, 0.6197], ["O", 0.9775, 0.261, 0.8203], ["B", 0.7133, 0.3772, 0.9373], ["N", 0.9806, 0.0097, 0.8291], ["O", 0.514, 0.7391, 0.8282], ["B", 0.9387, 0.6641, 0.8207], ["O", 0.0179, 0.5539, 0.6197], ["Si", 0.9071, 0.112, 0.8357], ["Si", 0.1866, 0.5112, 0.8447], ["Si", 0.6178, 0.3643, 0.6464], ["O", 0.569, 0.8894, 0.8737], ["O", 0.6669, 0.8161, 0.7856], ["Si", 0.1422, 0.0654, 0.8158], ["Si", 0.7406, 0.4476, 0.703], ["B", 0.025, 0.8679, 0.9605], ["O", 0.0651, 0.7151, 0.9196], ["O", 0.4136, 0.1429, 0.8856], ["O", 0.5832, 0.6491, 0.7405], ["O", 0.0093, 0.5362, 0.9623], ["O", 0.8998, 0.5179, 0.7125], ["B", 1.0, 0.8358, 0.6722], ["B", 0.298, 0.3742, 0.907], ["Si", 0.0043, 0.6982, 0.628], ["B", 0.4019, 0.6371, 0.8407], ["O", 0.8144, 0.5011, 0.9252], ["O", 0.6677, 0.2576, 0.9224], ["B", 0.7019, 0.4436, 0.8457], ["O", 0.7353, 0.4183, 0.67], ["O", 0.4823, 0.7652, 0.9228], ["Si", 0.3252, 0.9458, 0.8203], ["B", 0.9077, 0.8594, 0.8328], ["O", 0.9175, 0.7199, 0.9611], ["B", 0.5396, 0.5637, 0.6379], ["O", 0.5352, 0.4502, 0.65], ["O", 0.3367, 0.142, 0.9642], ["O", 0.4218, 0.951, 0.9054], ["O", 0.8611, 0.6742, 0.6149], ["O", 0.5669, 0.0111, 0.6961], ["Si", 0.2218, 0.7508, 0.7454], ["B", 0.3182, 0.0131, 0.961], ["Si", 0.2922, 0.2754, 0.7345], ["O", 0.6136, 0.3333, 0.7651], ["Si", 0.0212, 0.2398, 0.6368], ["O", 0.4703, 0.0351, 0.6158], ["O", 0.5197, 0.1039, 0.7437], ["O", 0.0051, 0.7245, 0.6609], ["O", 0.1314, 0.6204, 0.7248], ["B", 0.1234, 0.5178, 0.6277], ["O", 0.5029, 0.1981, 0.6509], ["O", 0.0013, 0.358, 0.776], ["N", 0.7005, 0.9287, 0.6652], ["O", 0.3733, 0.8389, 0.7284], ["O", 0.648, 0.2983, 0.7177], ["O", 0.2424, 0.0228, 0.833], ["Si", 0.0261, 0.2831, 0.8874], ["B", 0.2359, 0.1743, 0.6315], ["Si", 0.8731, 0.9902, 0.6761], ["O", 0.6888, 0.1595, 0.8721], ["O", 0.4738, 0.0044, 0.8369], ["O", 0.904, 0.8721, 0.6632], ["O", 0.1883, 0.8818, 0.7461], ["N", 0.3285, 0.4872, 0.8352], ["O", 0.6784, 0.3733, 0.616], ["O", 0.3671, 0.6308, 0.9624], ["B", 0.3544, 0.0207, 0.8993], ["O", 0.161, 0.283, 0.901], ["B", 0.2877, 0.4917, 0.9501], ["O", 0.8432, 0.8659, 0.7484], ["Si", 0.3599, 0.367, 0.8207], ["O", 0.9921, 0.9651, 0.9645], ["Si", 0.2445, 0.0108, 0.7679], ["B", 0.6496, 0.816, 0.6429], ["Si", 0.6111, 0.019, 0.8521], ["Si", 0.54, 0.907, 0.9054], ["O", 0.4979, 0.5616, 0.6119], ["O", 0.3123, 0.6619, 0.8567], ["B", 0.5649, 0.5342, 0.7261], ["O", 0.4089, 0.3693, 0.8962], ["O", 0.3589, 0.0486, 0.6982], ["O", 0.1874, 0.3234, 0.7466], ["O", 0.99, 0.3673, 0.7242], ["B", 0.1581, 0.847, 0.9272], ["O", 0.3345, 0.4842, 0.925], ["O", 0.6161, 0.7914, 0.9631], ["N", 0.7284, 0.0099, 0.8298], ["O", 0.0849, 0.4245, 0.8699], ["B", 0.0266, 0.3805, 0.8039], ["O", 0.6758, 0.5466, 0.7108]]}, "definitions": "The barrier for holes is the channel's valence edge less the insulator's, and that for electrons is the insulator's conduction edge less the channel's. By our own rule, the glass's valence edge passes over one filled level for every 20 anions, which in oxides usually puts it 0.2 to 0.7 eV under the highest, and with nitrogen can put it further. Its conduction edge passes over up to as many empty levels that are spread over fewer than ten atoms.", "notes_on_the_results": {"known_limit": "Against 12 measured cases on GaN and SiC, ten of this method's conduction edges were within about 0.8 eV, as often high as low. MgO's was about 3 eV too low, and that of an oxide of Al and Ti 1.5 eV too high. So a change in the barrier for electrons between insulators was no better than predicting none. ", "why_null": "Most of this design's stacks have no gap, so charge can cross their interfaces and pin the line-up. The mean barriers are left null, as are those of each stack with no gap."}, "run_times": ["r²SCAN and HSE06 on the channel's crystal (4 atoms): 11 s on 16 vCPUs (Intel Xeon).", "melt, quench and vibrations of the glass with PET-MAD, 6 runs (128 atoms): 2,780 to 3,045 s each on 4 vCPUs (AMD EPYC).", "r²SCAN relaxation of the glass in the DFT code, 6 runs (128 atoms): 94 to 428 s each on 16 vCPUs (AMD EPYC, Intel Xeon).", "levels of the glass in the DFT code, once with HSE06 and twice with dielectric-dependent PBE0, 6 runs (128 atoms): 265 to 539 s each on 16 vCPUs (AMD EPYC, Intel Xeon).", "melt and quench of the insulator on the channel with PET-MAD, 10 runs (310 atoms): 1,288 to 3,826 s each on 16 vCPUs (AMD EPYC).", "r²SCAN relaxation of the stack in the DFT code, 10 runs (400 atoms): 438 to 1,056 s each on 16 vCPUs (AMD EPYC, Intel Xeon)."]}